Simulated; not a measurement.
{"formula": "Sc6As2S", "space_group": "C2/m", "property": "Bader charges", "method": {"name": "r²SCAN, with Bader's analysis of the density", "program": "our DFT code", "known_error": "In our tests on over 100 crystals, our DFT code's and VASP's mean charges of an element differed by 0.01 e in the median, and by about 0.3 e at most, in perchlorates, where our DFT code's match a calculation with all the electrons."}, "notes": ["Sites are numbered by element in the order of the structure's list, and are given only where an element's atoms differ by 0.05 e or more.", "A Bader charge is not an oxidation state: in a salt it's usually smaller, and in an alloy it also counts how the atoms share the space.", "Our own script averages the atoms' charges, and gives any maximum of the density on a bond between two like atoms of a non-metal or metalloid to those atoms.", "Electrons between the atoms, as in an electride, count as an atom's unless the density has a maximum there."], "caution": "The crystal's structure or ground state is in some doubt; see the notes after the results.", "values": {"mean_charges_e": {"Sc": 1.02, "As": -2.16, "S": -1.81}, "charges_of_unlike_sites_e": {"Sc1": 1.01, "Sc2": 1.4, "Sc3": 0.66}, "mean_basin_volumes_Å3": {"Sc": 16.1, "As": 31.0, "S": 24.3}}, "structure": {"cell": {"a": 11.254, "b": 3.751, "c": 8.665, "beta": 90.43}, "sites": [["Sc", "4i", 0.0657, 0, 0.2757], ["Sc", "4i", 0.3574, 0, 0.0586], ["Sc", "4i", 0.3571, 0, 0.4474], ["As", "4i", 0.2516, 0, 0.7507], ["S", "2a", 0, 0, 0]], "relaxed_in": "r²SCAN", "starting_structure": "a calculated one from the Alexandria database"}, "ground_state": {"method": "r²SCAN", "program": "our DFT code", "energy_above_hull_meV_per_atom": 3, "magnetic_order": "antiferromagnetic", "kind_of_order_is_decided_in_this_method": false}, "notes_on_the_results": {"notes": ["The remaining notes are on the crystal's structure and ground state.", "The magnetic order is undecided, since the lowest states are too close to rank with confidence. DFT often gives a metal weak moments that the real one lacks, so this one's may not be real."]}, "run_times": {"this_property": ["Our DFT code, r²SCAN single point with Bader charges (18 atoms, 288 k-points, spin-polarised): 76 s on 16 vCPUs (AMD EPYC)."]}}